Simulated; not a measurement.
{"material": "amorphous Dy₀.₇Al₀.₃O₁.₅ on 4H-SiC", "family": "amorphous insulators on GaN and silicon carbide", "design": {"channel": "4H-SiC", "host": "Dy", "guest": "Al", "share": 0.3, "nitrogen": 0}, "what": "one periodic stack of amorphous Dy₀.₇Al₀.₃O₁.₅ and 4H-SiC(0001), with two interfaces", "formula": "Al12Dy28C120H24O72Si120", "method": "Quenched from the melt with the learned potential PET-MAD, and partly relaxed in r²SCAN (our DFT code) with the channel's inner planes held. The barriers use this stack's line-up, HSE06 edges for the channel, and dielectric-dependent PBE0 edges for the vibrating glass. The channel is two mirrored halves, whose backs are capped with hydrogen and face each other across a gap.", "check_against_measurements": {"summary": "Barriers for holes were compared with 18 photoemission values from three groups, mostly of simple oxides on GaN. A change of insulator within one group's values was 0.63 eV off, against 1.03 eV for predicting no change, but among the metal oxides alone it was hardly better than predicting no change. Barriers for electrons failed the same check (1.6 eV off, no better than no change), and oxynitrides, the interface's own dipole and the other properties are unchecked.", "properties": {"barrier for holes": {"bar": "missed, with an error in a change of 0.63 eV, where 0.5 was allowed and predicting no change gives 1.03", "least_change_taken_as_resolved": "0.65 eV"}}, "failed": {"barrier for electrons": "an error in a change of 1.63 eV, against a bar of 0.50 and 1.60 for predicting no change"}}, "known_limit": "Against 12 measured cases on GaN and SiC, ten of this method's conduction edges were within about 0.8 eV, as often high as low. MgO's was about 3 eV too low, and that of an oxide of Al and Ti 1.5 eV too high. So a change in the barrier for electrons between insulators was no better than predicting none. Where our DFT code holds a lanthanide's 4f shell in the core, it uses pslibrary's PAW files with an added f projector. That projector was set by agreement with VASP, so a repeat in VASP isn't wholly independent.", "caveats": ["The learned potential treated Dy as Y. DFT has Dy with its 4f shell in the core, so the edges leave out any 4f levels.", "By our own rule, a cell is partly crystallised if its cations' strongest Bragg peak is over half a perfect crystal's. Glassy ones have 0.15 to 0.4 of it, and some lie between.", "The hybrid's gaps of these glasses can miss those of real films by about 2 eV either way. Silica's is 9.9 eV against a measured 8.9 (Afanas'ev and Stesmans, 2000), and MgO's barriers on GaN are 2.3 eV for holes and 0.1 for electrons, against a measured 1.2 and 2.8 (Supardan and colleagues, 2019)."], "quench_ps": 13.8, "partly_crystallised": false, "strongest_bragg_peak_of_the_cations": 0.184, "barriers_ev": {"electrons": 0.714, "holes": 2.177}, "r2scan_gap_at_one_k_point_ev": 1.515, "largest_force_left_ev_angstrom": 0.094, "structure_from_learned_potential": {"lattice_angstrom": [[9.228, 5.328, 0.0], [-9.228, 5.328, 0.0], [0.0, 0.0, 45.068]], "sites_fractional": [["Si", 0.0024, 0.5, 0.6099], ["Si", 0.1671, 0.8332, 0.6098], ["Si", 0.007, 0.0066, 0.6095], ["Si", 0.1708, 0.336, 0.6063], ["Si", 0.3334, 0.6692, 0.6065], ["Si", 0.3335, 0.1697, 0.6075], ["Si", 0.5017, 0.5096, 0.6065], ["Si", 0.6721, 0.8366, 0.6083], ["Si", 0.4947, 0.9983, 0.6063], ["Si", 0.6661, 0.3351, 0.6093], ["Si", 0.8331, 0.6663, 0.61], ["Si", 0.8312, 0.165, 0.6103], ["C", 0.1659, 0.6674, 0.5944], ["C", 0.33, 0.0001, 0.5937], ["C", 0.1674, 0.1685, 0.5931], ["C", 0.3336, 0.5038, 0.5928], ["C", 0.5031, 0.8345, 0.5938], ["C", 0.5018, 0.3388, 0.5946], ["C", 0.6716, 0.6714, 0.5937], ["C", 0.8375, 0.0029, 0.5954], ["C", 0.6659, 0.1671, 0.5952], ["C", 0.8352, 0.5005, 0.5955], ["C", 0.001, 0.8354, 0.5963], ["C", 0.9989, 0.3323, 0.5955], ["Si", 0.166, 0.6667, 0.5524], ["Si", 0.3321, 0.9996, 0.5521], ["Si", 0.1663, 0.1664, 0.5518], ["Si", 0.3333, 0.5006, 0.5514], ["Si", 0.5007, 0.8333, 0.5519], ["Si", 0.5006, 0.3344, 0.5524], ["Si", 0.6681, 0.6677, 0.5521], ["Si", 0.8343, 0.0006, 0.5528], ["Si", 0.6669, 0.1671, 0.5527], ["Si", 0.8337, 0.5001, 0.553], ["Si", 0.0002, 0.8338, 0.5532], ["Si", 0.999, 0.3329, 0.5528], ["C", 0.1667, 0.5, 0.5383], ["C", 0.3333, 0.8333, 0.5383], ["C", 0.1667, 1.0, 0.5383], ["C", 0.3333, 0.3333, 0.5383], ["C", 0.5, 0.6667, 0.5383], ["C", 0.5, 0.1667, 0.5383], ["C", 0.6667, 0.5, 0.5383], ["C", 0.8333, 0.8333, 0.5383], ["C", 0.6667, 1.0, 0.5383], ["C", 0.8333, 0.3333, 0.5383], ["C", 0.0, 0.6667, 0.5383], ["C", 0.0, 0.1667, 0.5383], ["Si", 0.1667, 0.5, 0.4963], ["Si", 0.3333, 0.8333, 0.4963], ["Si", 0.1667, 1.0, 0.4963], ["Si", 0.3333, 0.3333, 0.4963], ["Si", 0.5, 0.6667, 0.4963], ["Si", 0.5, 0.1667, 0.4963], ["Si", 0.6667, 0.5, 0.4963], ["Si", 0.8333, 0.8333, 0.4963], ["Si", 0.6667, 1.0, 0.4963], ["Si", 0.8333, 0.3333, 0.4963], ["Si", 0.0, 0.6667, 0.4963], ["Si", 0.0, 0.1667, 0.4963], ["C", 0.1667, 0.6667, 0.4823], ["C", 0.3333, 0.0, 0.4823], ["C", 0.1667, 0.1667, 0.4823], ["C", 0.3333, 0.5, 0.4823], ["C", 0.5, 0.8333, 0.4823], ["C", 0.5, 0.3333, 0.4823], ["C", 0.6667, 0.6667, 0.4823], ["C", 0.8333, 0.0, 0.4823], ["C", 0.6667, 0.1667, 0.4823], ["C", 0.8333, 0.5, 0.4823], ["C", 0.0, 0.8333, 0.4823], ["C", 0.0, 0.3333, 0.4823], ["Si", 0.1667, 0.6667, 0.4404], ["Si", 0.3333, 0.0, 0.4404], ["Si", 0.1667, 0.1667, 0.4404], ["Si", 0.3333, 0.5, 0.4404], ["Si", 0.5, 0.8333, 0.4404], ["Si", 0.5, 0.3333, 0.4404], ["Si", 0.6667, 0.6667, 0.4404], ["Si", 0.8333, 0.0, 0.4404], ["Si", 0.6667, 0.1667, 0.4404], ["Si", 0.8333, 0.5, 0.4404], ["Si", 0.0, 0.8333, 0.4404], ["Si", 0.0, 0.3333, 0.4404], ["C", 1.0, 0.5, 0.4266], ["C", 0.1667, 0.8333, 0.4266], ["C", 0.0, 0.0, 0.4266], ["C", 0.1667, 0.3333, 0.4266], ["C", 0.3333, 0.6667, 0.4266], ["C", 0.3333, 0.1667, 0.4266], ["C", 0.5, 0.5, 0.4266], ["C", 0.6667, 0.8333, 0.4266], ["C", 0.5, 1.0, 0.4266], ["C", 0.6667, 0.3333, 0.4266], ["C", 0.8333, 0.6667, 0.4266], ["C", 0.8333, 0.1667, 0.4266], ["Si", 1.0, 0.5, 0.3846], ["Si", 0.1667, 0.8333, 0.3846], ["Si", 0.0, 0.0, 0.3846], ["Si", 0.1667, 0.3333, 0.3846], ["Si", 0.3333, 0.6667, 0.3846], ["Si", 0.3333, 0.1667, 0.3846], ["Si", 0.5, 0.5, 0.3846], ["Si", 0.6667, 0.8333, 0.3846], ["Si", 0.5, 1.0, 0.3846], ["Si", 0.6667, 0.3333, 0.3846], ["Si", 0.8333, 0.6667, 0.3846], ["Si", 0.8333, 0.1667, 0.3846], ["C", 0.1667, 0.6667, 0.3706], ["C", 0.3333, 0.0, 0.3706], ["C", 0.1667, 0.1667, 0.3706], ["C", 0.3333, 0.5, 0.3706], ["C", 0.5, 0.8333, 0.3706], ["C", 0.5, 0.3333, 0.3706], ["C", 0.6667, 0.6667, 0.3706], ["C", 0.8333, 0.0, 0.3706], ["C", 0.6667, 0.1667, 0.3706], ["C", 0.8333, 0.5, 0.3706], ["C", 0.0, 0.8333, 0.3706], ["C", 0.0, 0.3333, 0.3706], ["H", 0.1667, 0.6667, 0.3469], ["H", 0.3333, 0.0, 0.3469], ["H", 0.1667, 0.1667, 0.3469], ["H", 0.3333, 0.5, 0.3469], ["H", 0.5, 0.8333, 0.3469], ["H", 0.5, 0.3333, 0.3469], ["H", 0.6667, 0.6667, 0.3469], ["H", 0.8333, 0.0, 0.3469], ["H", 0.6667, 0.1667, 0.3469], ["H", 0.8333, 0.5, 0.3469], ["H", 0.0, 0.8333, 0.3469], ["H", 0.0, 0.3333, 0.3469], ["Si", 0.9975, 0.5014, 0.9981], ["Si", 0.1714, 0.8365, 0.9983], ["Si", 0.9983, 0.0029, 0.0013], ["Si", 0.1714, 0.3369, 0.0005], ["Si", 0.3347, 0.6694, 0.9982], ["Si", 0.3313, 0.1667, 0.999], ["Si", 0.5013, 0.5047, 0.999], ["Si", 0.6673, 0.8401, 0.9995], ["Si", 0.501, 0.0059, 0.9993], ["Si", 0.6651, 0.3365, 0.0031], ["Si", 0.8327, 0.6723, 0.9979], ["Si", 0.8321, 0.173, 1.0], ["C", 0.1656, 0.6675, 0.0127], ["C", 0.3332, 0.0024, 0.0138], ["C", 0.1674, 0.1685, 0.0146], ["C", 0.3361, 0.5042, 0.0139], ["C", 0.4992, 0.8373, 0.0134], ["C", 0.4971, 0.3356, 0.0137], ["C", 0.6674, 0.6705, 0.0134], ["C", 0.8327, 0.0059, 0.0145], ["C", 0.6669, 0.1703, 0.015], ["C", 0.8341, 0.5059, 0.0134], ["C", 0.0015, 0.8348, 0.0131], ["C", 0.0018, 0.3376, 0.0135], ["Si", 0.1665, 0.6667, 0.0549], ["Si", 0.3328, 1.0, 0.0555], ["Si", 0.167, 0.1669, 0.0559], ["Si", 0.3341, 0.5012, 0.0555], ["Si", 0.4995, 0.8338, 0.0552], ["Si", 0.4994, 0.3336, 0.0558], ["Si", 0.6668, 0.6673, 0.0553], ["Si", 0.833, 0.0011, 0.0559], ["Si", 0.6667, 0.167, 0.0563], ["Si", 0.8336, 0.5013, 0.0556], ["Si", 0.0003, 0.833, 0.0552], ["Si", 0.0006, 0.3343, 0.0554], ["C", 0.1667, 0.5, 0.0697], ["C", 0.3333, 0.8333, 0.0697], ["C", 0.1667, 1.0, 0.0697], ["C", 0.3333, 0.3333, 0.0697], ["C", 0.5, 0.6667, 0.0697], ["C", 0.5, 0.1667, 0.0697], ["C", 0.6667, 0.5, 0.0697], ["C", 0.8333, 0.8333, 0.0697], ["C", 0.6667, 1.0, 0.0697], ["C", 0.8333, 0.3333, 0.0697], ["C", 0.0, 0.6667, 0.0697], ["C", 0.0, 0.1667, 0.0697], ["Si", 0.1667, 0.5, 0.1117], ["Si", 0.3333, 0.8333, 0.1117], ["Si", 0.1667, 1.0, 0.1117], ["Si", 0.3333, 0.3333, 0.1117], ["Si", 0.5, 0.6667, 0.1117], ["Si", 0.5, 0.1667, 0.1117], ["Si", 0.6667, 0.5, 0.1117], ["Si", 0.8333, 0.8333, 0.1117], ["Si", 0.6667, 1.0, 0.1117], ["Si", 0.8333, 0.3333, 0.1117], ["Si", 0.0, 0.6667, 0.1117], ["Si", 0.0, 0.1667, 0.1117], ["C", 0.1667, 0.6667, 0.1257], ["C", 0.3333, 0.0, 0.1257], ["C", 0.1667, 0.1667, 0.1257], ["C", 0.3333, 0.5, 0.1257], ["C", 0.5, 0.8333, 0.1257], ["C", 0.5, 0.3333, 0.1257], ["C", 0.6667, 0.6667, 0.1257], ["C", 0.8333, 0.0, 0.1257], ["C", 0.6667, 0.1667, 0.1257], ["C", 0.8333, 0.5, 0.1257], ["C", 0.0, 0.8333, 0.1257], ["C", 0.0, 0.3333, 0.1257], ["Si", 0.1667, 0.6667, 0.1676], ["Si", 0.3333, 0.0, 0.1676], ["Si", 0.1667, 0.1667, 0.1676], ["Si", 0.3333, 0.5, 0.1676], ["Si", 0.5, 0.8333, 0.1676], ["Si", 0.5, 0.3333, 0.1676], ["Si", 0.6667, 0.6667, 0.1676], ["Si", 0.8333, 0.0, 0.1676], ["Si", 0.6667, 0.1667, 0.1676], ["Si", 0.8333, 0.5, 0.1676], ["Si", 0.0, 0.8333, 0.1676], ["Si", 0.0, 0.3333, 0.1676], ["C", 1.0, 0.5, 0.1815], ["C", 0.1667, 0.8333, 0.1815], ["C", 0.0, 0.0, 0.1815], ["C", 0.1667, 0.3333, 0.1815], ["C", 0.3333, 0.6667, 0.1815], ["C", 0.3333, 0.1667, 0.1815], ["C", 0.5, 0.5, 0.1815], ["C", 0.6667, 0.8333, 0.1815], ["C", 0.5, 1.0, 0.1815], ["C", 0.6667, 0.3333, 0.1815], ["C", 0.8333, 0.6667, 0.1815], ["C", 0.8333, 0.1667, 0.1815], ["Si", 1.0, 0.5, 0.2235], ["Si", 0.1667, 0.8333, 0.2235], ["Si", 0.0, 0.0, 0.2235], ["Si", 0.1667, 0.3333, 0.2235], ["Si", 0.3333, 0.6667, 0.2235], ["Si", 0.3333, 0.1667, 0.2235], ["Si", 0.5, 0.5, 0.2235], ["Si", 0.6667, 0.8333, 0.2235], ["Si", 0.5, 1.0, 0.2235], ["Si", 0.6667, 0.3333, 0.2235], ["Si", 0.8333, 0.6667, 0.2235], ["Si", 0.8333, 0.1667, 0.2235], ["C", 0.1667, 0.6667, 0.2375], ["C", 0.3333, 0.0, 0.2375], ["C", 0.1667, 0.1667, 0.2375], ["C", 0.3333, 0.5, 0.2375], ["C", 0.5, 0.8333, 0.2375], ["C", 0.5, 0.3333, 0.2375], ["C", 0.6667, 0.6667, 0.2375], ["C", 0.8333, 0.0, 0.2375], ["C", 0.6667, 0.1667, 0.2375], ["C", 0.8333, 0.5, 0.2375], ["C", 0.0, 0.8333, 0.2375], ["C", 0.0, 0.3333, 0.2375], ["H", 0.1667, 0.6667, 0.2612], ["H", 0.3333, 0.0, 0.2612], ["H", 0.1667, 0.1667, 0.2612], ["H", 0.3333, 0.5, 0.2612], ["H", 0.5, 0.8333, 0.2612], ["H", 0.5, 0.3333, 0.2612], ["H", 0.6667, 0.6667, 0.2612], ["H", 0.8333, 0.0, 0.2612], ["H", 0.6667, 0.1667, 0.2612], ["H", 0.8333, 0.5, 0.2612], ["H", 0.0, 0.8333, 0.2612], ["H", 0.0, 0.3333, 0.2612], ["Dy", 0.167, 0.6053, 0.9291], ["Dy", 0.9218, 0.4766, 0.8087], ["O", 0.6571, 0.3288, 0.6458], ["O", 0.247, 0.0515, 0.7421], ["Dy", 0.9969, 0.1773, 0.9372], ["O", 0.5057, 0.5444, 0.6421], ["O", 0.6527, 0.6337, 0.778], ["O", 0.051, 0.7655, 0.723], ["Dy", 0.8699, 0.6537, 0.8708], ["Dy", 0.6286, 0.1307, 0.6738], ["Dy", 0.2277, 0.8053, 0.8622], ["O", 0.5311, 0.7506, 0.744], ["Dy", 0.8301, 0.7166, 0.7457], ["Al", 0.3903, 0.7102, 0.717], ["Dy", 0.8599, 0.0072, 0.6806], ["O", 0.081, 0.7295, 0.9008], ["O", 0.7495, 0.5584, 0.7076], ["O", 0.9266, 0.1476, 0.8357], ["Dy", 0.5627, 0.4375, 0.6765], ["O", 0.6647, 0.4896, 0.8551], ["O", 0.2229, 0.6967, 0.694], ["O", 0.6725, 0.846, 0.9642], ["O", 0.1103, 0.3892, 0.9108], ["O", 0.838, 0.4212, 0.893], ["Al", 0.3854, 0.1819, 0.7148], ["O", 0.1089, 0.9305, 0.8571], ["O", 0.6946, 0.9912, 0.7949], ["O", 0.925, 0.9539, 0.7252], ["O", 0.9785, 0.4933, 0.9618], ["O", 0.5109, 0.0312, 0.9642], ["O", 0.8469, 0.7962, 0.9017], ["O", 0.2319, 0.0055, 0.8106], ["Dy", 0.4449, 0.4386, 0.846], ["O", 0.4975, 0.8538, 0.6876], ["O", 0.3288, 0.8206, 0.7447], ["O", 0.0046, 0.3853, 0.7747], ["O", 0.8146, 0.1478, 0.6469], ["O", 0.5033, 0.5026, 0.9626], ["O", 0.1823, 0.3324, 0.9646], ["Dy", 0.7166, 0.3612, 0.7376], ["O", 0.5808, 0.1706, 0.7668], ["Dy", 0.4384, 0.5119, 0.7552], ["Al", 0.2374, 0.8921, 0.7244], ["Al", 0.279, 0.0976, 0.8477], ["O", 0.4744, 0.3327, 0.7439], ["O", 0.325, 0.2741, 0.6927], ["O", 0.7719, 0.2843, 0.832], ["Dy", 0.094, 0.5939, 0.7453], ["O", 0.4707, 0.9832, 0.6423], ["O", 0.1893, 0.3409, 0.6425], ["Dy", 0.7479, 0.3242, 0.9375], ["Dy", 0.4003, 0.0602, 0.9281], ["O", 0.6024, 0.8304, 0.9008], ["O", 0.2436, 0.5175, 0.7331], ["Dy", 0.9732, 0.3388, 0.8726], ["O", 0.4564, 0.5326, 0.8973], ["O", 0.9854, 0.8743, 0.7795], ["O", 0.6293, 0.0214, 0.8552], ["Dy", 0.1203, 0.3003, 0.8082], ["Dy", 0.1682, 0.4694, 0.679], ["Al", 0.5041, 0.7062, 0.6625], ["Dy", 0.9789, 0.0222, 0.8702], ["O", 0.5208, 0.2951, 0.9159], ["O", 0.0938, 0.4625, 0.8344], ["O", 0.1263, 0.0924, 0.9129], ["O", 0.6244, 0.1258, 0.9102], ["O", 0.3458, 0.9982, 0.695], ["O", 0.8284, 0.6573, 0.6462], ["Dy", 0.6502, 0.6947, 0.9323], ["O", 0.2098, 0.2237, 0.8511], ["O", 0.8658, 0.8321, 0.8354], ["O", 0.1831, 0.8414, 0.9617], ["O", 0.8743, 0.5468, 0.7654], ["O", 0.673, 0.8361, 0.6456], ["O", 0.3225, 0.1745, 0.6429], ["Dy", 0.4034, 0.1945, 0.7856], ["O", 0.8286, 0.1897, 0.9639], ["O", 0.0255, 0.6949, 0.829], ["O", 0.0253, 0.0322, 0.6468], ["Al", 0.0391, 0.8661, 0.8174], ["O", 0.0946, 0.1799, 0.766], ["Dy", 0.9838, 0.2498, 0.7345], ["O", 0.7532, 0.1135, 0.7166], ["Al", 0.7485, 0.1089, 0.826], ["O", 0.4989, 0.6707, 0.8429], ["O", 0.9577, 0.4389, 0.7111], ["O", 0.3115, 0.7002, 0.8885], ["Al", 0.6724, 0.011, 0.8924], ["O", 0.3413, 0.6779, 0.6436], ["Al", 0.191, 0.1975, 0.664], ["Dy", 0.9672, 0.6341, 0.6787], ["O", 0.4347, 0.589, 0.6933], ["O", 0.3334, 0.1706, 0.963], ["Al", 0.0652, 0.0149, 0.7528], ["O", 0.0569, 0.2186, 0.6906], ["O", 0.5688, 0.2547, 0.701], ["O", 0.3682, 0.0405, 0.8755], ["O", 0.8639, 0.1141, 0.8962], ["Al", 0.4642, 0.6888, 0.8807], ["Dy", 0.5867, 0.976, 0.7524], ["Dy", 0.0239, 0.8628, 0.9337], ["O", 0.3296, 0.6629, 0.9625], ["Al", 0.3321, 0.8512, 0.668], ["O", 0.4542, 0.2377, 0.8333], ["Dy", 0.6748, 0.7841, 0.8115], ["Dy", 0.3462, 0.3449, 0.9294], ["O", 0.3572, 0.3976, 0.798], ["Dy", 0.6081, 0.2549, 0.8687], ["O", 0.9918, 0.0036, 0.9656], ["O", 0.1708, 0.8201, 0.6465], ["O", 0.0157, 0.5012, 0.6465], ["O", 0.8317, 0.6796, 0.9614]]}, "structure_after_r2scan": {"lattice_angstrom": [[9.228, 5.328, 0.0], [-9.228, 5.328, 0.0], [0.0, 0.0, 45.068]], "sites_fractional": [["Si", 0.0015, 0.4972, 0.6094], ["Si", 0.166, 0.8298, 0.6097], ["Si", 0.0063, 0.0025, 0.6088], ["Si", 0.1702, 0.3331, 0.6065], ["Si", 0.3323, 0.6663, 0.6063], ["Si", 0.3348, 0.1694, 0.6075], ["Si", 0.5024, 0.507, 0.6065], ["Si", 0.6693, 0.8328, 0.6084], ["Si", 0.4935, 0.9947, 0.6069], ["Si", 0.6666, 0.3326, 0.6095], ["Si", 0.834, 0.666, 0.6099], ["Si", 0.832, 0.1621, 0.61], ["C", 0.1654, 0.6649, 0.5942], ["C", 0.3302, 0.9989, 0.5942], ["C", 0.1678, 0.1664, 0.5931], ["C", 0.3334, 0.5011, 0.593], ["C", 0.5018, 0.8323, 0.5938], ["C", 0.5027, 0.3369, 0.5946], ["C", 0.6711, 0.6695, 0.5937], ["C", 0.8362, 0.9992, 0.5954], ["C", 0.6654, 0.1641, 0.5955], ["C", 0.8346, 0.4987, 0.5956], ["C", 0.0013, 0.8332, 0.5958], ["C", 0.9991, 0.33, 0.5953], ["Si", 0.166, 0.6662, 0.5524], ["Si", 0.332, 0.9995, 0.5524], ["Si", 0.1665, 0.1661, 0.5519], ["Si", 0.3332, 0.5002, 0.5516], ["Si", 0.5006, 0.833, 0.552], ["Si", 0.5009, 0.3342, 0.5525], ["Si", 0.668, 0.6675, 0.5522], ["Si", 0.8339, 0.9997, 0.5528], ["Si", 0.6666, 0.1664, 0.5528], ["Si", 0.8335, 0.4998, 0.5531], ["Si", 0.0004, 0.8333, 0.553], ["Si", 0.9992, 0.3325, 0.5528], ["C", 0.1667, 0.5, 0.5383], ["C", 0.3333, 0.8333, 0.5383], ["C", 0.1667, 1.0, 0.5383], ["C", 0.3333, 0.3333, 0.5383], ["C", 0.5, 0.6667, 0.5383], ["C", 0.5, 0.1667, 0.5383], ["C", 0.6667, 0.5, 0.5383], ["C", 0.8333, 0.8333, 0.5383], ["C", 0.6667, 1.0, 0.5383], ["C", 0.8333, 0.3333, 0.5383], ["C", 0.0, 0.6667, 0.5383], ["C", 0.0, 0.1667, 0.5383], ["Si", 0.1667, 0.5, 0.4963], ["Si", 0.3333, 0.8333, 0.4963], ["Si", 0.1667, 1.0, 0.4963], ["Si", 0.3333, 0.3333, 0.4963], ["Si", 0.5, 0.6667, 0.4963], ["Si", 0.5, 0.1667, 0.4963], ["Si", 0.6667, 0.5, 0.4963], ["Si", 0.8333, 0.8333, 0.4963], ["Si", 0.6667, 1.0, 0.4963], ["Si", 0.8333, 0.3333, 0.4963], ["Si", 0.0, 0.6667, 0.4963], ["Si", 0.0, 0.1667, 0.4963], ["C", 0.1667, 0.6667, 0.4823], ["C", 0.3333, 0.0, 0.4823], ["C", 0.1667, 0.1667, 0.4823], ["C", 0.3333, 0.5, 0.4823], ["C", 0.5, 0.8333, 0.4823], ["C", 0.5, 0.3333, 0.4823], ["C", 0.6667, 0.6667, 0.4823], ["C", 0.8333, 0.0, 0.4823], ["C", 0.6667, 0.1667, 0.4823], ["C", 0.8333, 0.5, 0.4823], ["C", 0.0, 0.8333, 0.4823], ["C", 0.0, 0.3333, 0.4823], ["Si", 0.1667, 0.6667, 0.4404], ["Si", 0.3333, 0.0, 0.4404], ["Si", 0.1667, 0.1667, 0.4404], ["Si", 0.3333, 0.5, 0.4404], ["Si", 0.5, 0.8333, 0.4404], ["Si", 0.5, 0.3333, 0.4404], ["Si", 0.6667, 0.6667, 0.4404], ["Si", 0.8333, 0.0, 0.4404], ["Si", 0.6667, 0.1667, 0.4404], ["Si", 0.8333, 0.5, 0.4404], ["Si", 0.0, 0.8333, 0.4404], ["Si", 0.0, 0.3333, 0.4404], ["C", 1.0, 0.5, 0.4266], ["C", 0.1667, 0.8333, 0.4266], ["C", 0.0, 0.0, 0.4266], ["C", 0.1667, 0.3333, 0.4266], ["C", 0.3333, 0.6667, 0.4266], ["C", 0.3333, 0.1667, 0.4266], ["C", 0.5, 0.5, 0.4266], ["C", 0.6667, 0.8333, 0.4266], ["C", 0.5, 1.0, 0.4266], ["C", 0.6667, 0.3333, 0.4266], ["C", 0.8333, 0.6667, 0.4266], ["C", 0.8333, 0.1667, 0.4266], ["Si", 1.0, 0.5, 0.3846], ["Si", 0.1667, 0.8333, 0.3846], ["Si", 0.0, 0.0, 0.3846], ["Si", 0.1667, 0.3333, 0.3846], ["Si", 0.3333, 0.6667, 0.3846], ["Si", 0.3333, 0.1667, 0.3846], ["Si", 0.5, 0.5, 0.3846], ["Si", 0.6667, 0.8333, 0.3846], ["Si", 0.5, 1.0, 0.3846], ["Si", 0.6667, 0.3333, 0.3846], ["Si", 0.8333, 0.6667, 0.3846], ["Si", 0.8333, 0.1667, 0.3846], ["C", 0.1667, 0.6667, 0.3706], ["C", 0.3333, 0.0, 0.3706], ["C", 0.1667, 0.1667, 0.3706], ["C", 0.3333, 0.5, 0.3706], ["C", 0.5, 0.8333, 0.3706], ["C", 0.5, 0.3333, 0.3706], ["C", 0.6667, 0.6667, 0.3706], ["C", 0.8333, 0.0, 0.3706], ["C", 0.6667, 0.1667, 0.3706], ["C", 0.8333, 0.5, 0.3706], ["C", 0.0, 0.8333, 0.3706], ["C", 0.0, 0.3333, 0.3706], ["H", 0.1667, 0.6667, 0.3469], ["H", 0.3333, 0.0, 0.3469], ["H", 0.1667, 0.1667, 0.3469], ["H", 0.3333, 0.5, 0.3469], ["H", 0.5, 0.8333, 0.3469], ["H", 0.5, 0.3333, 0.3469], ["H", 0.6667, 0.6667, 0.3469], ["H", 0.8333, 0.0, 0.3469], ["H", 0.6667, 0.1667, 0.3469], ["H", 0.8333, 0.5, 0.3469], ["H", 0.0, 0.8333, 0.3469], ["H", 0.0, 0.3333, 0.3469], ["Si", 0.9964, 0.4966, 0.9978], ["Si", 0.1709, 0.834, 0.9983], ["Si", 0.997, 0.9969, 0.0012], ["Si", 0.1682, 0.3322, 0.9999], ["Si", 0.3318, 0.6656, 0.9974], ["Si", 0.3273, 0.1613, 0.9992], ["Si", 0.4983, 0.5008, 0.999], ["Si", 0.6656, 0.8366, 0.9987], ["Si", 0.5007, 0.007, 0.9991], ["Si", 0.6641, 0.3336, 0.0092], ["Si", 0.8296, 0.6689, 0.9984], ["Si", 0.834, 0.1686, 0.0002], ["C", 0.1641, 0.6644, 0.0123], ["C", 0.3326, 0.9999, 0.0139], ["C", 0.1651, 0.165, 0.0144], ["C", 0.3337, 0.5007, 0.0134], ["C", 0.498, 0.8361, 0.0122], ["C", 0.4954, 0.3318, 0.0135], ["C", 0.6645, 0.6672, 0.0132], ["C", 0.8315, 0.0012, 0.0141], ["C", 0.6682, 0.1683, 0.0151], ["C", 0.8324, 0.5023, 0.0131], ["C", 0.0003, 0.8303, 0.0132], ["C", 0.0008, 0.3343, 0.0135], ["Si", 0.1665, 0.666, 0.0547], ["Si", 0.3322, 0.9989, 0.0555], ["Si", 0.1661, 0.1658, 0.0557], ["Si", 0.3336, 0.5009, 0.0552], ["Si", 0.4988, 0.8333, 0.0547], ["Si", 0.4981, 0.3329, 0.0566], ["Si", 0.6661, 0.6673, 0.0552], ["Si", 0.8331, 0.0003, 0.0557], ["Si", 0.667, 0.1659, 0.0571], ["Si", 0.8343, 0.5014, 0.0564], ["Si", 0.0002, 0.8326, 0.0552], ["Si", 0.001, 0.3338, 0.0554], ["C", 0.1667, 0.5, 0.0697], ["C", 0.3333, 0.8333, 0.0697], ["C", 0.1667, 1.0, 0.0697], ["C", 0.3333, 0.3333, 0.0697], ["C", 0.5, 0.6667, 0.0697], ["C", 0.5, 0.1667, 0.0697], ["C", 0.6667, 0.5, 0.0697], ["C", 0.8333, 0.8333, 0.0697], ["C", 0.6667, 1.0, 0.0697], ["C", 0.8333, 0.3333, 0.0697], ["C", 0.0, 0.6667, 0.0697], ["C", 0.0, 0.1667, 0.0697], ["Si", 0.1667, 0.5, 0.1117], ["Si", 0.3333, 0.8333, 0.1117], ["Si", 0.1667, 1.0, 0.1117], ["Si", 0.3333, 0.3333, 0.1117], ["Si", 0.5, 0.6667, 0.1117], ["Si", 0.5, 0.1667, 0.1117], ["Si", 0.6667, 0.5, 0.1117], ["Si", 0.8333, 0.8333, 0.1117], ["Si", 0.6667, 1.0, 0.1117], ["Si", 0.8333, 0.3333, 0.1117], ["Si", 0.0, 0.6667, 0.1117], ["Si", 0.0, 0.1667, 0.1117], ["C", 0.1667, 0.6667, 0.1257], ["C", 0.3333, 0.0, 0.1257], ["C", 0.1667, 0.1667, 0.1257], ["C", 0.3333, 0.5, 0.1257], ["C", 0.5, 0.8333, 0.1257], ["C", 0.5, 0.3333, 0.1257], ["C", 0.6667, 0.6667, 0.1257], ["C", 0.8333, 0.0, 0.1257], ["C", 0.6667, 0.1667, 0.1257], ["C", 0.8333, 0.5, 0.1257], ["C", 0.0, 0.8333, 0.1257], ["C", 0.0, 0.3333, 0.1257], ["Si", 0.1667, 0.6667, 0.1676], ["Si", 0.3333, 0.0, 0.1676], ["Si", 0.1667, 0.1667, 0.1676], ["Si", 0.3333, 0.5, 0.1676], ["Si", 0.5, 0.8333, 0.1676], ["Si", 0.5, 0.3333, 0.1676], ["Si", 0.6667, 0.6667, 0.1676], ["Si", 0.8333, 0.0, 0.1676], ["Si", 0.6667, 0.1667, 0.1676], ["Si", 0.8333, 0.5, 0.1676], ["Si", 0.0, 0.8333, 0.1676], ["Si", 0.0, 0.3333, 0.1676], ["C", 1.0, 0.5, 0.1815], ["C", 0.1667, 0.8333, 0.1815], ["C", 0.0, 0.0, 0.1815], ["C", 0.1667, 0.3333, 0.1815], ["C", 0.3333, 0.6667, 0.1815], ["C", 0.3333, 0.1667, 0.1815], ["C", 0.5, 0.5, 0.1815], ["C", 0.6667, 0.8333, 0.1815], ["C", 0.5, 1.0, 0.1815], ["C", 0.6667, 0.3333, 0.1815], ["C", 0.8333, 0.6667, 0.1815], ["C", 0.8333, 0.1667, 0.1815], ["Si", 1.0, 0.5, 0.2235], ["Si", 0.1667, 0.8333, 0.2235], ["Si", 0.0, 0.0, 0.2235], ["Si", 0.1667, 0.3333, 0.2235], ["Si", 0.3333, 0.6667, 0.2235], ["Si", 0.3333, 0.1667, 0.2235], ["Si", 0.5, 0.5, 0.2235], ["Si", 0.6667, 0.8333, 0.2235], ["Si", 0.5, 1.0, 0.2235], ["Si", 0.6667, 0.3333, 0.2235], ["Si", 0.8333, 0.6667, 0.2235], ["Si", 0.8333, 0.1667, 0.2235], ["C", 0.1667, 0.6667, 0.2375], ["C", 0.3333, 0.0, 0.2375], ["C", 0.1667, 0.1667, 0.2375], ["C", 0.3333, 0.5, 0.2375], ["C", 0.5, 0.8333, 0.2375], ["C", 0.5, 0.3333, 0.2375], ["C", 0.6667, 0.6667, 0.2375], ["C", 0.8333, 0.0, 0.2375], ["C", 0.6667, 0.1667, 0.2375], ["C", 0.8333, 0.5, 0.2375], ["C", 0.0, 0.8333, 0.2375], ["C", 0.0, 0.3333, 0.2375], ["H", 0.1667, 0.6667, 0.2612], ["H", 0.3333, 0.0, 0.2612], ["H", 0.1667, 0.1667, 0.2612], ["H", 0.3333, 0.5, 0.2612], ["H", 0.5, 0.8333, 0.2612], ["H", 0.5, 0.3333, 0.2612], ["H", 0.6667, 0.6667, 0.2612], ["H", 0.8333, 0.0, 0.2612], ["H", 0.6667, 0.1667, 0.2612], ["H", 0.8333, 0.5, 0.2612], ["H", 0.0, 0.8333, 0.2612], ["H", 0.0, 0.3333, 0.2612], ["Dy", 0.1552, 0.5705, 0.9285], ["Dy", 0.903, 0.4437, 0.8084], ["O", 0.6575, 0.3232, 0.6461], ["O", 0.2299, 0.0181, 0.7426], ["Dy", 0.9879, 0.1522, 0.937], ["O", 0.5065, 0.5375, 0.6423], ["O", 0.6337, 0.5965, 0.7777], ["O", 0.0321, 0.7365, 0.7232], ["Dy", 0.8534, 0.6252, 0.87], ["Dy", 0.6327, 0.1205, 0.6731], ["Dy", 0.2093, 0.7709, 0.8624], ["O", 0.5132, 0.7154, 0.7443], ["Dy", 0.8096, 0.6851, 0.745], ["Al", 0.3732, 0.681, 0.7173], ["Dy", 0.855, 0.988, 0.6796], ["O", 0.064, 0.6933, 0.9009], ["O", 0.7282, 0.5285, 0.7067], ["O", 0.9124, 0.1139, 0.8356], ["Dy", 0.5336, 0.4029, 0.6759], ["O", 0.6523, 0.4514, 0.8544], ["O", 0.2084, 0.6782, 0.6939], ["O", 0.6705, 0.839, 0.9631], ["O", 0.1044, 0.3574, 0.9093], ["O", 0.8182, 0.3721, 0.8932], ["Al", 0.3689, 0.1485, 0.7149], ["O", 0.0908, 0.8958, 0.8571], ["O", 0.6818, 0.9594, 0.7933], ["O", 0.9122, 0.9266, 0.7242], ["O", 0.9722, 0.4838, 0.9618], ["O", 0.5219, 0.0547, 0.9645], ["O", 0.8349, 0.7687, 0.9015], ["O", 0.211, 0.9722, 0.8102], ["Dy", 0.4315, 0.403, 0.8458], ["O", 0.4856, 0.8317, 0.689], ["O", 0.3129, 0.7892, 0.7447], ["O", 0.9909, 0.3575, 0.7746], ["O", 0.8183, 0.1427, 0.6465], ["O", 0.497, 0.4895, 0.9625], ["O", 0.1721, 0.3233, 0.9638], ["Dy", 0.6972, 0.3313, 0.7374], ["O", 0.5637, 0.1361, 0.7656], ["Dy", 0.4185, 0.4762, 0.7554], ["Al", 0.2206, 0.8586, 0.7238], ["Al", 0.2609, 0.0628, 0.8474], ["O", 0.4602, 0.3004, 0.7441], ["O", 0.3064, 0.245, 0.6945], ["O", 0.7554, 0.2481, 0.8308], ["Dy", 0.0751, 0.5651, 0.7454], ["O", 0.4686, 0.9743, 0.643], ["O", 0.1855, 0.3327, 0.6428], ["Dy", 0.7193, 0.2769, 0.936], ["Dy", 0.3782, 0.035, 0.9284], ["O", 0.5885, 0.7983, 0.8995], ["O", 0.2235, 0.4864, 0.7326], ["Dy", 0.9605, 0.3046, 0.8719], ["O", 0.4486, 0.5043, 0.8966], ["O", 0.962, 0.843, 0.7796], ["O", 0.6167, 0.9891, 0.8542], ["Dy", 0.1056, 0.2684, 0.8081], ["Dy", 0.1498, 0.4506, 0.6789], ["Al", 0.4957, 0.6905, 0.6629], ["Dy", 0.9642, 0.9902, 0.8704], ["O", 0.51, 0.2671, 0.9164], ["O", 0.0761, 0.4305, 0.8337], ["O", 0.1151, 0.0611, 0.9126], ["O", 0.5977, 0.0833, 0.9091], ["O", 0.3285, 0.9726, 0.6954], ["O", 0.834, 0.664, 0.6459], ["Dy", 0.6415, 0.6783, 0.9327], ["O", 0.1945, 0.191, 0.851], ["O", 0.8466, 0.7956, 0.8359], ["O", 0.1875, 0.8434, 0.9616], ["O", 0.8568, 0.517, 0.765], ["O", 0.6646, 0.8288, 0.6459], ["O", 0.3303, 0.1839, 0.6433], ["Dy", 0.386, 0.1589, 0.7851], ["O", 0.8269, 0.1771, 0.964], ["O", 0.0084, 0.6621, 0.829], ["O", 0.0253, 0.0237, 0.6461], ["Al", 0.0199, 0.8324, 0.8171], ["O", 0.08, 0.1499, 0.7656], ["Dy", 0.9752, 0.2262, 0.7342], ["O", 0.7456, 0.09, 0.7156], ["Al", 0.7351, 0.0747, 0.8248], ["O", 0.4849, 0.6356, 0.8419], ["O", 0.9429, 0.4145, 0.7105], ["O", 0.2974, 0.6654, 0.8878], ["Al", 0.6566, 0.978, 0.8915], ["O", 0.3385, 0.6736, 0.6434], ["Al", 0.1833, 0.1856, 0.664], ["Dy", 0.9489, 0.6125, 0.6785], ["O", 0.4123, 0.5634, 0.692], ["O", 0.3269, 0.1625, 0.9632], ["Al", 0.0487, 0.9833, 0.7527], ["O", 0.0462, 0.2011, 0.6899], ["O", 0.5523, 0.2264, 0.7003], ["O", 0.3495, 0.0063, 0.8756], ["O", 0.8476, 0.0827, 0.8968], ["Al", 0.4506, 0.6558, 0.8796], ["Dy", 0.5752, 0.9457, 0.7503], ["Dy", 0.0116, 0.8351, 0.9338], ["O", 0.3238, 0.6548, 0.9616], ["Al", 0.3251, 0.8343, 0.6677], ["O", 0.4371, 0.2007, 0.8329], ["Dy", 0.6592, 0.7513, 0.8103], ["Dy", 0.3381, 0.3273, 0.9298], ["O", 0.3418, 0.3619, 0.7981], ["Dy", 0.5925, 0.2157, 0.8673], ["O", 0.9892, 0.9867, 0.9655], ["O", 0.1688, 0.813, 0.6461], ["O", 0.0098, 0.493, 0.646], ["O", 0.8242, 0.6682, 0.9619]]}, "definitions": "The barrier for holes is the channel's valence edge less the insulator's, and that for electrons is the insulator's conduction edge less the channel's. By our own rule, the glass's valence edge passes over one filled level for every 20 anions, which in oxides usually puts it 0.2 to 0.7 eV under the highest, and with nitrogen can put it further. Its conduction edge passes over up to as many empty levels that are spread over fewer than ten atoms.", "run_times": ["r²SCAN and HSE06 on the channel's crystal in our DFT code (8 atoms): 8 s on 16 vCPUs (Intel Xeon).", "melt, quench and vibrations of the glass with PET-MAD, 6 runs (100 atoms): 2,122 to 2,897 s each on 4 vCPUs (AMD EPYC).", "r²SCAN relaxation of the glass in our DFT code, 6 runs (100 atoms): 100 to 454 s each on 16 vCPUs (AMD EPYC, Intel Xeon).", "levels of the glass in our DFT code, once with HSE06 and twice with dielectric-dependent PBE0, 6 runs (100 atoms): 165 to 415 s each on 16 vCPUs (AMD EPYC, Intel Xeon).", "melt and quench of the insulator on the channel with PET-MAD, 10 runs (280 atoms): 1,299 to 1,603 s each on 16 vCPUs (AMD EPYC).", "r²SCAN relaxation of the stack in our DFT code, 10 runs (376 atoms): 201 to 516 s each on 16 vCPUs (AMD EPYC, Intel Xeon)."]}